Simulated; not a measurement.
{"formula": "CoV2O6·4H2O", "space_group": "C2/c", "property": "Bader charges", "method": {"name": "r²SCAN+U (U = 2.3 eV on Co and 1 eV on V), with Bader's analysis of the density", "program": "our DFT code", "known_error": "In our tests on over 100 crystals, our DFT code's and VASP's mean charges of an element differed by 0.01 e in the median, and by about 0.3 e at most, in perchlorates, where our DFT code's match a calculation with all the electrons."}, "notes": ["Sites are numbered by element in the order of the structure's list, and are given only where an element's atoms differ by 0.05 e or more.", "A Bader charge is not an oxidation state: in a salt it's usually smaller, and in an alloy it also counts how the atoms share the space.", "Our own script averages the atoms' charges, and gives any maximum of the density on a bond between two like atoms of a non-metal or metalloid to those atoms.", "The remaining notes are on the crystal's structure and ground state.", "In our tests on oxides, the gap in r²SCAN with a U missed measured ones by 0.5 eV on average, and was about as often too wide as too narrow.", "r²SCAN+U can choose the wrong magnetic order, or give one to a crystal that really has none."], "caution": "The crystal's structure or ground state is in some doubt; see the notes after the results.", "structure": {"cell": {"a": 13.183, "b": 9.791, "c": 7.014, "beta": 109.49}, "sites": [["Co", "4c", 0.25, 0.25, 0], ["V", "8f", 0.1038, 0.0178, 0.1873], ["O", "8f", 0.0577, 0.0344, 0.4152], ["O", "8f", 0.1165, 0.37, 0.864], ["O", "8f", 0.1362, 0.3661, 0.4689], ["O", "8f", 0.1712, 0.1624, 0.1929], ["O", "8f", 0.1914, 0.1042, 0.7856], ["H", "8f", 0.091, 0.3636, 0.7175], ["H", "8f", 0.1242, 0.4684, 0.8984], ["H", "8f", 0.1349, 0.3028, 0.3612], ["H", "8f", 0.2064, 0.3528, 0.5721]], "relaxed_in": "r²SCAN+U (U = 2.3 eV on Co and 1 eV on V)", "starting_structure": "a calculated one from the Alexandria database"}, "values": {"mean_charges_e": {"Co": 1.53, "V": 2.31, "O": -1.12, "H": 0.63}, "charges_of_unlike_sites_e": {"O1": -1.14, "O2": -1.24, "O3": -1.22, "O4": -1.01, "O5": -0.96}, "mean_basin_volumes_Å3": {"Co": 9.1, "V": 7.2, "O": 16.5, "H": 2.0}}, "ground_state": {"method": "r²SCAN+U", "program": "our DFT code", "energy_above_hull_meV_per_atom": 8, "magnetic_order": "ferromagnetic", "kind_of_order_is_decided_in_this_method": false}, "notes_on_the_results": {"notes": ["The basins leave out 4% of the cell, where the density is under 0.001 electrons per bohr³.", "The remaining notes are on the crystal's structure and ground state.", "The magnetic order is undecided, since the lowest states are too close to rank with confidence."]}, "run_times": {"this_property": ["Our DFT code, r²SCAN+U single point with Bader charges (42 atoms, 96 k-points, spin-polarised): 95 s on 16 vCPUs (AMD EPYC)."]}}